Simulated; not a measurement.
{"formula": "CdBe2Se3", "space_group": "Fdd2", "property": "point defect", "of": {"defect": "In on Cd's site"}, "method": {"name": "r²SCAN supercell at one k-point, searched from several starting structures in PBEsol, corrected for its size, and set against HSE06's band edges", "program": "VASP 6.6.1, with our DFT code for the band edges and the permittivity, and pydefect 0.10.1 for the correction"}, "notes": ["Charges from +1 to −1 were calculated, in a supercell of 72 atoms whose images lie 10.8 Å apart. There, at one mean-value k-point, away from Γ, VASP relaxed twelve defect structures with PBEsol, and then, with r²SCAN, the best at each charge that the defect held. A relaxation stops, often at its first step in the second functional, once it is predicted to gain under 4 meV more in the first or 8 meV in the second, and that gain is counted. One that runs out of steps may have up to 50 meV left. The size correction (after Kumagai and Oba) uses a static permittivity of 8.8 to 9.3 by axis.", "The remaining notes are on the crystal's structure and ground state.", "The gap in r²SCAN is typically 20 to 30% too narrow, by our tests."], "caution": "Some of these results are doubtful; see the notes after them.", "structure": {"cell": {"a": 7.817, "b": 23.376, "c": 10.769}, "sites": [["Cd", "16b", 0.0056, 0.172, 0], ["Be", "8a", 0, 0, 0.0007], ["Be", "8a", 0, 0, 0.4989], ["Be", "16b", 0.0016, 0.1649, 0.4972], ["Se", "16b", 0.0033, 0.2635, 0.1389], ["Se", "16b", 0.0268, 0.4243, 0.6218], ["Se", "16b", 0.0283, 0.082, 0.6102]], "relaxed_in": "r²SCAN", "starting_structure": "a calculated one from the Alexandria database"}, "values": {"host_band_gap_eV": 3.34, "stable_charges": null, "transition_levels": [{"charges": "+1/0", "above_valence_band_eV": null, "below_conduction_band_eV": null}, {"charges": "0/-1", "above_valence_band_eV": null, "below_conduction_band_eV": null}], "formation_energy_with_fermi_level_at_valence_band_top_eV": {"+1": -1.28, "0": null, "-1": 3.95}, "formation_energy_with_fermi_level_in_mid_gap_eV": null, "growth_for_these_energies": {"favours_the_defect": "most", "chemical_potentials_from_elements_at_0_K_eV": {"In": 0.0, "Cd": -0.17}, "in_equilibrium_with": ["the phases into which the crystal would decompose, in its place", "solid CdSe from the Materials Project", "solid InSe from the Materials Project"]}, "unpaired_electrons": {"+1": 0, "0": 1, "-1": 0}}, "ground_state": {"method": "r²SCAN", "program": "our DFT code", "energy_above_hull_meV_per_atom": 52, "magnetic_order": "none"}, "notes_on_the_results": {"notes": ["Aligned by the mean electrostatic potential, HSE06's valence-band top lies 0.31 eV below r²SCAN's, and its conduction-band bottom 0.11 eV above r²SCAN's, whose gap is 2.92 eV with the supercell's settings. Unless it is said below, a deep level stays put while those edges move, so its depth changes by that edge's shift.", "The charges' crossing (+1/−1) lies 2.62 eV above the valence-band top.", "At a charge of +1, it has 4 Se at 2.59 Å, where Cd had 4 Se at 2.61 Å. At a charge of −1, it has 4 Se at 2.78 to 3.18 Å, 2 Be at 3.11 to 3.19 Å and 1 Cd at 3.16 Å, where Cd had 4 Se at 2.61 Å, and lies 0.9 Å off the site. At a charge of 0 the defect has the localised electron. 37% of its orbital is on one In, with 50% in all on four Se nearby. The In's 4 bonds to Se, of 2.59 Å, lengthen by 0.14 Å.", "These energies put the crystal 52 meV per atom above its competing phases of other formulas, so it is taken as level with them, which narrows the chemical potentials' range or fixes them.", "The following capture's numbers are only for information, and aren't settled, since the energy of one of its two charges isn't. At a charge of 0 the defect can capture a hole from the valence-band top, which frees 2.28 eV. The atoms then move, by 4.2 amu^½ Å in mass-weighted distance, and give 0.61 eV to phonons, so the emission peaks at 1.67 eV. Of that relaxation, 0.09 eV is the correction for the cell's size, mostly for the ions' polarisation beyond it. The motion and its forces are only those within the cell. By the forces that set off that motion, the phonons' mean energy is 29 meV, and so the Huang–Rhys factor is 21. That makes the band 0.32 eV wide at half its height in the cold, and 0.44 eV at 300 K. The two states' parabolas cross 1.1 eV up, which is the classical barrier to capture without light. Any error in HSE06's gap passes into these energies.", "At a charge of 0 the electron is loosely trapped. In our tests such ones came out up to 1.1 eV deeper than in HSE06, so that charge's energy and levels aren't settled. That charge may be the lowest in mid-gap, so the energy there isn't settled.", "These numbers aren't settled, and are only for information. The charges that came out stable are +1, 0 and −1. With the Fermi level at the valence-band top, the formation energy came out at 1.00 eV at a charge of 0. A localised carrier's energy is from an orbital of the distorted cell without it, and moves with its band edge from r²SCAN to HSE06. Counted from the valence-band top, the runs put the level (+1/0) at 2.28 eV and the level (0/−1) at 2.95 eV. In mid-gap the formation energy came out at 0.39 eV.", "With the Fermi level less than 1.28 eV above the valence-band top its energy is below zero, so it would form until it had pushed the Fermi level back. No growth is in equilibrium with so unstable a crystal. Its own atoms' chemical potentials are on average 0.05 eV higher than those that are used, and one element's may be many times that, which would shift the formation energies, but not the levels.", "Only the nearest neighbours are listed, so longer bonds may be left out. HSE06 often makes so wide a gap too narrow, by a few tenths of an eV or, in the widest, by over 2 eV, so levels may lie further from one edge or both than is given, and one just inside the true gap may be missed. The edges' error also passes into the formation energies of charged states, and of those with a shallow or localised carrier."], "on_the_method": {"known_error": "Twenty donors' levels were 0.15 eV from measured ones on average, but the seven deeper than 0.1 eV were 0.4 off and the worst 1.4; formation energies were 0.5 eV off for Schottky and Frenkel pairs, nearly all in halides, and a like calculation of neutral oxygen vacancies was 0.8 eV off."}}, "run_times": {"this_property": ["Our DFT code, r²SCAN single point (24 atoms, 25 k-points): 26 s on 4 vCPUs (AMD EPYC).", "Our DFT code, HSE06 single point with band energies (24 atoms, 25 k-points, bands at 2 k-points): 4.1 min on 16 vCPUs (AMD EPYC).", "Our DFT code, r²SCAN single point with band energies (24 atoms, 48 k-points, bands at 4 k-points): 36 s on 4 vCPUs (AMD EPYC).", "Our DFT code, r²SCAN DFPT Γ-point phonons, permittivity and Born charges with their ground state (24 atoms, 32 k-points, further k-points of its own for the field's response): 3.4 min on 16 vCPUs (AMD EPYC).", "pydefect, finite-size charge corrections, 17 runs: 2 to 4 s each on 4 vCPUs, summing to 44 s.", "Its runs, timed or not, include those on the perfect crystal, and any on an element, but not those behind its hull of competing phases."]}}